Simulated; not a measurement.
{"formula": "ZrAu2", "space_group": "I4/mmm", "property": "a calculation that gave no result", "of": "relaxed structure and ground state", "method": {"name": "r²SCAN-L", "program": "VASP 6.6.1", "in_general": "The crystal is relaxed with density functional theory in VASP, a plane-wave PAW code, using r²SCAN-L, a meta-GGA functional that takes the density's Laplacian in place of the orbitals' kinetic energy, with spin. DFT starts from a learned potential's guess (PET-MAD or PET-OMat) where that lies near the starting structure, and from the starting structure too where the guess goes far. A few collinear magnetic orders are tried wherever a moment survives, and the relaxation keeps the starting symmetry unless such an order lowers it. All this is at 0 K, for perfectly ordered crystals, without zero-point energy, spin–orbit coupling, a Hubbard U or long-range dispersion forces. VASP gives the energies, forces and stresses, and our own optimiser moves the atoms and the cell, with the stress corrected for the finite cutoff. With moments it converges badly in VASP at these settings. In our tests on 16 small magnets a tenth of its runs failed, and only four crystals had a result after four or more hours on 16 CPUs. Four elements that it doesn't take here converged in it to energies that seem too low by over 0.1 eV per atom, and a compound could do the same."}, "notes": ["Its times may leave out other runs that it had begun."], "structure": {"relaxed_in": null, "starting_structure": "a calculated one from the Materials Project", "before_relaxation": {"space_group": "I4/mmm", "cell": {"a": 3.57, "c": 8.831}, "sites": [["Zr", "2a", 0, 0, 0], ["Au", "4e", 0, 0, 0.3317]]}}, "notes_on_the_results": {"notes": ["The electrons settled in another state when the bands were calculated."]}, "run_times": {"this_calculation": ["VASP, r²SCAN-L single point, 7 runs (light settings): from 64 s (3 atoms, 400 k-points) to 11 min (6 atoms, 196 k-points, spin-polarised) on 4 vCPUs, summing to 35 min.", "VASP, r²SCAN-L single point, 2 runs (spin-polarised, light settings): 5.1 min (6 atoms, 288 k-points) and 14 min (12 atoms, 144 k-points) on 16 vCPUs.", "VASP, r²SCAN-L single point (12 atoms, 512 k-points, spin-polarised): 96 min on 32 vCPUs (AMD EPYC).", "The learned potential PET-OMat, finite-difference Hessian to precondition DFT's relaxation, 4 runs: from 7 s (3 atoms) to 10 s (12 atoms) on 4 vCPUs (AMD EPYC), summing to 34 s.", "VASP, r²SCAN-L relaxation, 3 runs (3 atoms, spin-polarised): from 46 min (400 k-points, 4 steps) to 65 min (2,048 k-points, 6 steps) on 16 vCPUs (AMD EPYC), summing to 2.8 h.", "VASP, r²SCAN-L relaxation (12 atoms, 512 k-points, spin-polarised, 3 steps): 6.9 h on 32 vCPUs (AMD EPYC).", "VASP, r²SCAN-L single point, with its SCF unconverged, 3 runs (spin-polarised): from 50 min (6 atoms, 1,024 k-points) to 5.5 h (12 atoms, 225 k-points) on 16 vCPUs (AMD EPYC), summing to 7.1 h.", "VASP, check of an input that wasn't run, unfinished, 2 runs: 2 to 4 s each on 16 vCPUs (AMD EPYC).", "VASP, r²SCAN-L single point with band energies, 2 runs (3 atoms, 2,048 k-points, bands at 184 k-points, spin-polarised): 25 to 29 min each on 16 vCPUs (AMD EPYC).", "Together these used 453 vCPU-hours."]}}